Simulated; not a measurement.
{"series": "A free film of a compound in the phase tetragonal (P4₂/nmc) with (100) faces, 8 layers of cations thick, at +1.5% biaxial strain, bare", "what_changes": "the compound", "about": "These values are gathered from the members' own records, and the series may have further members that aren't given here. A pair of members is compared in the methods that have both. The methods disagree on it if two put it in opposite orders, each by more than any stated margin, and it's otherwise too close to tell if one is within that margin. Signs are counted likewise. A percentage is null where the mean size is within the margin. Agreement between methods doesn't show that they're right.", "quantities": [{"quantity": "the film's energy over the compound's usual crystal, in meV per cation", "methods_and_checks": ["Single points, in VASP unless another code is named, on r²SCAN+rVV10 structures that the learned potential PET-MAD searched, at 0 K with static nuclei. One-shot HSE06 is HSE06's energy and levels on r²SCAN+rVV10's orbitals, without self-consistency. r²SCAN+rVV10's bare surface energies, as means over Wulff shapes, against 17 measured on oxides, nearly all by calorimetry on powders: 28% off on average (our mark is 25%), and 7 are too large in size; the changes between them are 79% off (mark 50%), and 37 of 49 go the right way. This missed our marks. The measurements disagree too: monoclinic ZrO2 has 3.45 J/m² by its heat of solution (Radha et al., 2009), and 1.93 by that of adsorbing water (Drazin and Castro, 2015). r²SCAN+rVV10's shifts of the outer atoms, against 18 from diffraction on TiO2, Al2O3, MgO and ZnO: 64% off on average (our mark is 40%), and 12 are too large in size; 16 of 18 have the right sign. This missed our marks. A search with twice the effort, from another seed, found a lower form, by over 0.02 J/m², in 0 of 40 bare films that keep their phase. The largest gain was 0.00 J/m², or 0% of their mean surface energy. The records give the forms so found, but a film with no such start may have missed as much."], "members": [{"member": "HfO2", "note": "It has left its phase, as it was cut.", "r²SCAN+rVV10": 626.0, "r²SCAN": 553.0, "PBEsol": 511.6, "LDA": 585.1, "one-shot HSE06": 513.1, "HSE06": 510.1}, {"member": "ZrO2", "note": "A film that we count as having left this phase is 0.36 J/m² lower in r²SCAN+rVV10. Any faces with which it leaves its phase are passed over, so its faces needn't be those that it has at other thicknesses.", "r²SCAN+rVV10": 654.5, "r²SCAN": 595.4, "PBEsol": 576.9, "LDA": 650.4, "one-shot HSE06": 591.5, "HSE06": 589.9}, {"member": "Hf0.5Zr0.5O2", "note": "It has left its phase, as it was cut.", "r²SCAN+rVV10": 584.3, "r²SCAN": 514.4, "PBEsol": 481.8, "LDA": 554.7, "one-shot HSE06": 485.9, "HSE06": 483.5}], "agreement": {"margin": 3.0, "all methods": {"on_each_member's_sign": {"agree": 3, "disagree": 0}, "on_each_pair's_order": {"agree": 3, "disagree": 0}}, "r²SCAN against r²SCAN+rVV10": {"on_each_member's_sign": {"agree": 3, "disagree": 0}, "on_each_pair's_order": {"agree": 3, "disagree": 0}, "mean_difference": -67.3, "mean_absolute_difference_as_percent_of_the_mean_size": 10.8, "mean_absolute_difference_in_changes_between_members_as_percent_of_their_mean_size": 19.8}, "PBEsol against r²SCAN+rVV10": {"on_each_member's_sign": {"agree": 3, "disagree": 0}, "on_each_pair's_order": {"agree": 3, "disagree": 0}, "mean_difference": -98.2, "mean_absolute_difference_as_percent_of_the_mean_size": 15.8, "mean_absolute_difference_in_changes_between_members_as_percent_of_their_mean_size": 52.4}, "LDA against r²SCAN+rVV10": {"on_each_member's_sign": {"agree": 3, "disagree": 0}, "on_each_pair's_order": {"agree": 3, "disagree": 0}, "mean_difference": -24.9, "mean_absolute_difference_as_percent_of_the_mean_size": 4.0, "mean_absolute_difference_in_changes_between_members_as_percent_of_their_mean_size": 52.4}, "one-shot HSE06 against r²SCAN+rVV10": {"on_each_member's_sign": {"agree": 3, "disagree": 0}, "on_each_pair's_order": {"agree": 3, "disagree": 0}, "mean_difference": -91.4, "mean_absolute_difference_as_percent_of_the_mean_size": 14.7, "mean_absolute_difference_in_changes_between_members_as_percent_of_their_mean_size": 71.1}, "HSE06 against r²SCAN+rVV10": {"on_each_member's_sign": {"agree": 3, "disagree": 0}, "on_each_pair's_order": {"agree": 3, "disagree": 0}, "mean_difference": -93.8, "mean_absolute_difference_as_percent_of_the_mean_size": 15.1, "mean_absolute_difference_in_changes_between_members_as_percent_of_their_mean_size": 73.1}}}, {"quantity": "the film's gap, in eV", "methods_and_checks": ["Single points, in VASP unless another code is named, on r²SCAN+rVV10 structures that the learned potential PET-MAD searched, at 0 K with static nuclei. One-shot HSE06 is HSE06's energy and levels on r²SCAN+rVV10's orbitals, without self-consistency. The crystals' ionisation energies in HSE06, one-shot or self-consistent, against 9 from photoemission on oxides and GaN: 7% off on average (our mark is 10%), and 3 are too large in size; the changes between them are 71% off (mark 50%), and 24 of 27 go the right way. This missed our marks. A search with twice the effort, from another seed, found a lower form, by over 0.02 J/m², in 0 of 40 bare films that keep their phase. The largest gain was 0.00 J/m², or 0% of their mean surface energy. The records give the forms so found, but a film with no such start may have missed as much. One-shot gaps are wider than self-consistent ones by 10% in TiO2, 32% in CeO2, and within 5% of them in our other compounds that had both."], "members": [{"member": "HfO2", "note": "It has left its phase, as it was cut.", "r²SCAN+rVV10": 4.37, "one-shot HSE06": 5.49, "HSE06": 5.34}, {"member": "ZrO2", "note": "A film that we count as having left this phase is 0.36 J/m² lower in r²SCAN+rVV10. Any faces with which it leaves its phase are passed over, so its faces needn't be those that it has at other thicknesses.", "r²SCAN+rVV10": 3.71, "one-shot HSE06": 4.91, "HSE06": 4.8}, {"member": "Hf0.5Zr0.5O2", "note": "It has left its phase, as it was cut.", "r²SCAN+rVV10": 4.15, "one-shot HSE06": 5.34, "HSE06": 5.22}], "agreement": {"margin": 0.05, "all methods": {"on_each_member's_sign": {"agree": 3, "disagree": 0}, "on_each_pair's_order": {"agree": 3, "disagree": 0}}, "one-shot HSE06 against r²SCAN+rVV10": {"on_each_member's_sign": {"agree": 3, "disagree": 0}, "on_each_pair's_order": {"agree": 3, "disagree": 0}, "mean_difference": 1.17, "mean_absolute_difference_as_percent_of_the_mean_size": 28.7, "mean_absolute_difference_in_changes_between_members_as_percent_of_their_mean_size": 12.1}, "HSE06 against r²SCAN+rVV10": {"on_each_member's_sign": {"agree": 3, "disagree": 0}, "on_each_pair's_order": {"agree": 3, "disagree": 0}, "mean_difference": 1.04, "mean_absolute_difference_as_percent_of_the_mean_size": 25.6, "mean_absolute_difference_in_changes_between_members_as_percent_of_their_mean_size": 18.2}}}]}